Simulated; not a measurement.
{"formula": "SiO2", "space_group": "Ima2", "property": "spin–orbit splittings at the band edges", "method": {"name": "r²SCAN with spin–orbit coupling", "program": "dft", "known_error": "In our tests on 11 semiconductors with no atom heavier than tellurium, r²SCAN's split-off energies were typically 5% under the measured ones (in Carrier and Wei, arXiv:cond-mat/0403409), while its gaps are usually too narrow, and its spin splittings have had only one test against measurement (Sakano et al., arXiv:1205.3005)."}, "notes": ["The bands, and so the gap, were made self-consistent with spin–orbit coupling, with no atom moved.", "Coordinates of k are in the reciprocal axes of the conventional cell.", "The remaining notes are on the crystal's structure and ground state.", "The gap in r²SCAN is typically 20 to 30% too narrow, by our tests."], "caution": "The crystal's structure or ground state is in some doubt; see the notes after the results.", "values": {"r²SCAN_gap_without_the_coupling_eV": 6.45, "r²SCAN_gap_with_the_coupling_eV": 6.45, "valence_top_at": "near k = (0, 0.83, 0.32)", "conduction_bottom_at": "Γ", "valence_spin_splitting_meV": 1, "conduction_spin_splitting_meV": 0, "conduction_spin_splitting_coefficient_α_eV_Å": "under 0.05"}, "measured": ["Measured on SiO2 (hexagonal, P3121): band gap 8.9 eV (direct).", "Measured on SiO2 (phase not stated): band gap 9.0 eV (indirect).", "Measured on SiO2 (quartz, P3121): band gap 9.0 eV (approximate)."], "structure": {"cell": {"a": 9.828, "b": 8.548, "c": 5.101}, "sites": [["Si", "8c", 0.0918, 0.1503, 0], ["O", "4a", 0, 0, 0.0624], ["O", "4b", 0.25, 0.1011, 0.0232], ["O", "8c", 0.0583, 0.213, 0.7089]], "relaxed_in": "r²SCAN", "starting_structure": "a calculated one from the Alexandria database"}, "ground_state": {"method": "r²SCAN", "program": "dft", "energy_above_hull_meV_per_atom": 17, "magnetic_order": "none"}, "notes_on_the_results": {"notes": ["Without the coupling, neither edge is a threefold level that lies clear of the other bands, so no split-off energy is given.", "Spins at the valence edge: the band's two branches lie within 1 meV of each other. The edge is a valley away from the k-points at which time reversal makes them meet, so it has no linear coefficient.", "Spins at the conduction edge: the band's two branches lie within 1 meV of each other. Near Γ they have no splitting that is linear in k, or one with a coefficient under 0.05 eV Å.", "The remaining notes are on the crystal's structure and ground state.", "The crystal lies 17 meV per atom above another structure of this formula, a measured one (COD 9005017) in space group P3_221."]}, "run_times": {"this_property": ["r²SCAN+SOC single point with band energies (12 atoms, 45 k-points, with a search for the band edges over many further k-points): 17 s on 16 vCPUs (Intel Xeon)."]}}